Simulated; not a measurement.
{"formula": "Y3Zn4Si4", "space_group": "Immm", "property": "surface energy and work function", "of": {"face": "(1 0 0)", "termination": "Y3Zn4Si4, with Y3Zn4Si4 at 2.02 Å beneath it as cut"}, "method": {"name": "r²SCAN on a slab", "program": "dft", "known_error": "In our r²SCAN tests, work functions were 0.2 eV too low on average and up to 0.7 (37 faces of 16 crystals), and five elements' mean surface energies within 21% of measurement; compounds' are untested."}, "notes": ["The surface stress is rough: in our test on one face of a metal, it went from 0.8 to 1.9 N/m with the mesh and the thickness.", "The cut breaks 20.1 Y–Si (3.09 to 3.10 Å), 16.1 Y–Zn (3.06 to 3.29 Å), 4.0 Zn–Si (2.50 Å) and 4.0 Zn–Zn (2.87 Å) bonds per nm², for the two new faces together.", "The slab is bare and stoichiometric. A learned potential (PET-OMat) chose its cut and starting positions, from which r²SCAN relaxed it. A reconstruction may have been missed, and no other thickness was tried."], "structure": {"cell": {"a": 4.044, "b": 4.077, "c": 24.423}, "sites": [["Y", "2a", 0, 0, 0], ["Y", "4j", 0.5, 0, 0.3567], ["Zn", "4i", 0, 0, 0.2503], ["Zn", "4j", 0.5, 0, 0.0943], ["Si", "4i", 0, 0, 0.4524], ["Si", "4j", 0.5, 0, 0.1898]], "relaxed_in": "r²SCAN", "starting_structure": "a calculated one from the Open Quantum Materials Database", "slab": {"atoms": 66, "thickness_A": 12.1, "surface_cell": {"a": 4.08, "b": 24.42, "gamma": 90.0}}}, "values": {"surface_energy_J_per_m2": 1.48, "work_function_eV": 4.09, "tensile_surface_stress_averaged_over_directions_N_per_m": 1.0, "outer_atoms_move_out_from_slab_middle_A": {"Y": -0.09, "Zn": {"least": 0.06, "greatest": 0.18}, "Si": -0.01}}, "ground_state": {"method": "r²SCAN", "program": "dft", "energy_above_hull_meV_per_atom": 7, "magnetic_order": "none"}, "run_times": {"this_property": ["The learned potential PET-OMat, first guess at the structure, which DFT may not use (11 atoms): 11 s on 4 vCPUs (AMD EPYC).", "The learned potential PET-OMat, screening and relaxations of candidate slabs, 3 runs (at most 112 atoms): from 30 s (1 face) to 4.7 min (14 faces) on 16 vCPUs, summing to 5.9 min.", "r²SCAN relaxation in a fixed cell, 3 runs (cell with vacuum): from 49 s (44 atoms, 21 k-points, 5 steps) to 67 s (66 atoms, 18 k-points, 5 steps) on 16 vCPUs, summing to 3.0 min.", "r²SCAN single point, 6 runs: from 39 s (11 atoms, 1,000 k-points) to 71 s (44 atoms, 40 k-points, cell with vacuum) on 16 vCPUs, summing to 5.4 min.", "Together these used 3.8 vCPU-hours.", "These runs were for 3 cuts of its faces together."]}}